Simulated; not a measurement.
{"material": "Y₅Ge₃ on ZnO(0001)", "family": "contacts to zinc oxide and gallium oxide", "design": {"semiconductor": "ZnO", "face": "(0001)", "contact": "Y5Ge3"}, "name": "Y₅Ge₃ on ZnO(0001)", "semiconductor": "ZnO", "semiconductor_face": "(0001)", "contact": "Y5Ge3", "contact_structure": "Mn₅Si₃ type", "contact_space_group": "P6_3/mcm", "spin": "none, so any magnetic order is left out", "terminating_element": null, "segregated_element": null, "method": "Periodic cells of alternating semiconductor and contact, each with two interfaces and its own orientation of the contact, which takes the strain. The learned potential PET-MAD chose each cell's endings and arrangement. Our DFT code then relaxed all but the semiconductor's middle in r²SCAN (PAW, 480 eV). A barrier joins r²SCAN's Fermi level to the bulk's HSE06 band edges through the electrostatic potential in that middle, with spin–orbit coupling in the valence edge. It is the named face's, and the interface energy is the mean of that face's and the opposite one's. The interface energy is against the bulk semiconductor and the strained contact, whose strain energy is the learned potential's, at the chemical potentials given, which are in the middle of any range that is left free, and against the pure element for any added atoms. That with no reservoir has each cell at the potentials that favour it least, of those that the two crystals allow. A relaxation has settled once its forces are under 0.12 eV/Å and the next step promises under 0.03 eV, or once they are under 0.35 eV/Å and two steps have gained under 0.03 eV.", "check_against_measurements": {"summary": "This method failed its comparison with measurements on such contacts. Against published electron barriers of 28 contacts on ZnO and β-Ga₂O₃, it was 0.57 eV off (root mean square), and 0.28 eV too low on average. The difference between two contacts was 0.75 eV off, which is worse than the 0.25 eV of predicting none, as it makes barriers vary with the metal far more than measured ones do. Compounds and interface energies are unchecked. That comparison came before the search was made to favour stoichiometric faces, and a rerun of most of its cases was still worse than predicting none. The calculated gaps of ZnO and β-Ga₂O₃ are only 2.50 and 4.19 eV, against a measured 3.35 (as quoted in Allen's thesis, University of Canterbury, 2008) and 4.88 (as quoted by Mock et al., Physical Review B 96, 245205, 2017), so hole barriers are probably too low. So these values are this method's, and aren't known to be a real contact's.", "properties": {}}, "notes": ["on this polar face the barrier is rough, as the potential's slope in the semiconductor's middle is followed in a straight line to the face", "every interface is clean and at 0 K; the search lets the outer 3 to 4 Å of each crystal mix, which for a reactive metal can take up most or all of the contact, as that may be only 11 Å thick", "the search is short and can miss the lowest arrangement, and the barriers have no image lowering or band bending", "the k-mesh is shifted to leave out the zone's centre, so states at a band's very edge aren't sampled; a negative barrier means that the Fermi level lies in the band, and its size is rough", "VASP supplied the band edges' small steps from the k-mesh to the true extrema, and the spin–orbit shift", "in choosing the cells, any more or less O than a stoichiometric face has was priced at whichever end of the semiconductor's range of chemical potentials favours it least", "the search could add or remove outer atoms, so the element that meets the contact needn't be the one that usually ends this face"], "caution": "Some of these results are doubtful; see the notes after them.", "electron_barrier_eV": -0.64, "hole_barrier_eV": 3.14, "hse06_band_gap_eV": 2.5, "interface_energy_J_per_m2": -4.02, "interface_energy_with_no_reservoir_J_per_m2": -1.83, "values_are": "means over the cells", "cells_without_a_result": 0, "barrier_standard_error_eV": 0.27, "barrier_standard_error_is": "from the 0.27 eV by which such a contact's cells usually scatter", "chemical_potentials_against_the_elements_eV": {"Zn": -1.64, "O": -1.64, "Y": -0.76, "Ge": -1.27}, "cells": [{"contact_face": "(0001)", "contact_strains_percent": [0.8, 0.8], "area_angstrom2": 63.6, "formula": "Ge14O64Y29Zn56", "electron_barrier_eV": -0.64, "hole_barrier_eV": 3.14, "interface_energy_J_per_m2": -4.02, "rough_electron_barrier_at_the_opposite_face_eV": -0.09, "depth_of_the_deepest_atom_whose_bonding_differs_from_the_bulks_angstrom": 5.5, "k_mesh": [4, 4, 1], "largest_force_eV_per_angstrom": 0.096, "relaxation_settled": true, "thickest_mixed_layer_angstrom": 4.2, "contact_atoms": 43, "contact_atoms_over_3.6_angstrom_from_the_semiconductors": 22, "structure_from_the_learned_potential": {"lattice_angstrom": [[-1.619, 8.415, 0.0], [-6.478, -5.61, 0.0], [0.378, 3.777, 40.363]], "species": ["Y", "Ge", "Ge", "Y", "Ge", "O", "Y", "O", "Y", "O", "Y", "Y", "O", "Y", "O", "Zn", "O", "O", "O", "Y", "Zn", "Zn", "Zn", "Zn", "Zn", "Zn", "O", "O", "O", "O", "O", "O", "O", "Zn", "Zn", "Zn", "Zn", "Zn", "Zn", "Zn", "O", "O", "O", "O", "O", "O", "O", "Zn", "Zn", "Zn", "Zn", "Zn", "Zn", "Zn", "O", "O", "O", "O", "O", "O", "O", "Zn", "Zn", "Zn", "Zn", "Zn", "Zn", "Zn", "O", "O", "O", "O", "O", "O", "O", "Zn", "Zn", "Zn", "Zn", "Zn", "Zn", "Zn", "O", "O", "O", "O", "O", "O", "O", "Zn", "Zn", "Zn", "Zn", "Zn", "Zn", "Zn", "O", "O", "O", "O", "O", "O", "O", "Zn", "Zn", "Zn", "Zn", "Zn", "Zn", "Zn", "Zn", "Zn", "Zn", "Zn", "O", "O", "O", "Zn", "O", "O", "O", "Zn", "Zn", "Y", "O", "O", "O", "Y", "Y", "O", "O", "Y", "O", "O", "Y", "Y", "Ge", "Ge", "O", "Y", "Y", "Y", "Ge", "Y", "Y", "Ge", "Ge", "Y", "Y", "Y", "Ge", "Y", "Y", "Ge", "Ge", "Y", "Y", "Y", "Ge", "Y", "Y", "Ge", "Ge"], "cartesian_positions_angstrom": [[-5.177, 1.113, -15.854], [-0.133, 1.081, -15.49], [-4.112, -1.536, -15.531], [-3.597, 4.857, -15.12], [-1.883, 2.61, -14.271], [-5.852, 1.516, -13.943], [-1.961, -0.329, -13.731], [-2.639, 6.128, -13.599], [-5.182, -3.312, -13.148], [-4.717, 4.289, -13.261], [-6.964, 0.028, -12.817], [-4.421, 2.256, -12.538], [-5.35, -1.326, -12.639], [-3.629, 5.477, -11.633], [-2.591, -0.861, -11.666], [-1.451, 2.438, -11.662], [-5.544, 0.944, -11.219], [-1.643, 5.995, -10.874], [-4.218, -3.055, -10.884], [-4.55, -0.894, -10.57], [-1.599, 0.19, -10.224], [-6.134, -3.865, -10.124], [-6.979, 1.957, -10.175], [-1.316, 4.224, -9.98], [-3.158, 2.311, -9.891], [-5.135, 3.816, -9.833], [-1.655, -0.857, -8.412], [-4.838, -0.928, -8.315], [-6.52, 1.816, -8.183], [-6.413, -3.729, -8.135], [-1.599, 4.637, -8.116], [-3.246, 1.897, -7.99], [-4.881, 4.638, -8.052], [-3.235, 5.666, -7.639], [-0.032, -0.018, -7.532], [-6.437, -0.024, -7.521], [-3.232, -0.026, -7.52], [-4.834, -2.748, -7.483], [-1.555, 2.771, -7.42], [-4.933, 2.739, -7.386], [-4.848, -2.788, -5.529], [-6.474, -0.006, -5.563], [-3.241, -0.016, -5.57], [-4.875, 2.798, -5.458], [-0.018, -0.006, -5.573], [-1.608, 2.802, -5.481], [-3.23, 5.635, -5.635], [-6.453, -3.753, -4.892], [-1.637, 4.693, -4.911], [-4.864, -0.927, -4.885], [-6.513, 1.855, -4.888], [-1.626, -0.947, -4.899], [-3.235, 1.851, -4.893], [-4.829, 4.699, -4.911], [-6.478, -3.74, -2.929], [-1.619, 4.675, -2.929], [-4.858, -0.935, -2.929], [-6.478, 1.87, -2.929], [-1.619, -0.935, -2.929], [-3.239, 1.87, -2.929], [-4.858, 4.675, -2.929], [-4.858, -2.805, -2.296], [-6.478, 0.0, -2.296], [-3.239, 0.0, -2.296], [-4.858, 2.805, -2.296], [0.0, 0.0, -2.296], [-1.619, 2.805, -2.296], [-3.239, 5.61, -2.296], [-4.858, -2.805, -0.316], [-6.478, 0.0, -0.316], [-3.239, 0.0, -0.316], [-4.858, 2.805, -0.316], [0.0, 0.0, -0.316], [-1.619, 2.805, -0.316], [-3.239, 5.61, -0.316], [-6.478, -3.74, 0.316], [-1.619, 4.675, 0.316], [-4.858, -0.935, 0.316], [-6.478, 1.87, 0.316], [-1.619, -0.935, 0.316], [-3.239, 1.87, 0.316], [-4.858, 4.675, 0.316], [-6.478, -3.74, 2.296], [-1.619, 4.675, 2.296], [-4.858, -0.935, 2.296], [-6.478, 1.87, 2.296], [-1.619, -0.935, 2.296], [-3.239, 1.87, 2.296], [-4.858, 4.675, 2.296], [-4.858, -2.805, 2.929], [-6.478, 0.0, 2.929], [-3.239, 0.0, 2.929], [-4.858, 2.805, 2.929], [0.0, 0.0, 2.929], [-1.619, 2.805, 2.929], [-3.239, 5.61, 2.929], [-4.881, -2.79, 4.998], [-6.474, 0.028, 4.911], [-3.274, -0.001, 5.024], [-4.841, 2.804, 4.954], [0.001, 0.022, 4.954], [-1.615, 2.73, 4.894], [-3.247, 5.614, 4.921], [-6.52, -3.729, 5.704], [-1.64, 4.608, 5.581], [-4.91, -0.912, 5.617], [-6.463, 1.902, 5.549], [-1.622, -0.926, 5.321], [-3.238, 1.881, 5.627], [-4.859, 4.674, 5.318], [-7.08, 0.024, 7.48], [-5.03, -3.076, 7.774], [-2.041, 3.475, 7.726], [-6.514, -5.203, 7.905], [-5.12, -0.987, 7.729], [-3.374, 2.015, 7.669], [-6.606, 1.933, 7.602], [-3.488, 0.141, 8.316], [-1.523, 4.808, 9.154], [-1.589, -0.552, 8.688], [-4.942, 4.885, 8.624], [-5.02, 2.772, 8.551], [-3.195, 5.838, 8.997], [-6.014, -1.032, 10.0], [-4.065, -0.01, 10.279], [-5.109, 2.698, 10.491], [-3.378, 5.965, 11.022], [-1.977, -0.205, 11.001], [-5.281, 4.761, 11.038], [-5.671, -2.831, 11.048], [-6.521, -0.233, 12.004], [-4.748, 1.288, 12.077], [-2.572, 1.474, 12.345], [-1.968, 8.065, 12.552], [-2.069, 5.848, 12.894], [-6.083, -2.167, 13.146], [-6.913, 3.09, 13.477], [-3.372, -1.472, 13.635], [-1.573, 3.92, 14.029], [-1.768, 0.849, 14.213], [-4.938, 4.359, 14.767], [-4.366, -0.838, 16.368], [-3.136, 6.56, 16.129], [-1.528, 4.05, 16.212], [-6.847, 1.963, 16.452], [-5.731, -3.421, 16.543], [-3.841, 2.066, 16.414], [-4.634, 4.618, 17.96], [-1.569, 0.733, 17.892], [-1.831, 6.18, 19.722], [-7.023, 3.203, 19.411], [-4.753, 1.287, 19.567], [-6.001, -2.166, 19.476], [-3.187, -1.218, 19.582], [-2.419, 3.295, 19.61], [-1.318, 0.776, 21.286], [-4.914, 4.555, 21.154], [-4.429, -0.756, 22.585], [-3.14, 6.607, 22.723], [-1.583, 4.002, 22.825], [-6.669, 1.86, 23.302], [-5.674, -3.565, 22.852], [-3.83, 2.088, 22.33]]}, "structure_relaxed_in_r2scan": {"lattice_angstrom": [[-1.619, 8.415, 0.0], [-6.478, -5.61, 0.0], [0.495, 3.749, 40.495]], "species": ["Y", "Ge", "Ge", "Y", "Ge", "O", "Y", "O", "Y", "O", "Y", "Y", "O", "Y", "O", "Zn", "O", "O", "O", "Y", "Zn", "Zn", "Zn", "Zn", "Zn", "Zn", "O", "O", "O", "O", "O", "O", "O", "Zn", "Zn", "Zn", "Zn", "Zn", "Zn", "Zn", "O", "O", "O", "O", "O", "O", "O", "Zn", "Zn", "Zn", "Zn", "Zn", "Zn", "Zn", "O", "O", "O", "O", "O", "O", "O", "Zn", "Zn", "Zn", "Zn", "Zn", "Zn", "Zn", "O", "O", "O", "O", "O", "O", "O", "Zn", "Zn", "Zn", "Zn", "Zn", "Zn", "Zn", "O", "O", "O", "O", "O", "O", "O", "Zn", "Zn", "Zn", "Zn", "Zn", "Zn", "Zn", "O", "O", "O", "O", "O", "O", "O", "Zn", "Zn", "Zn", "Zn", "Zn", "Zn", "Zn", "Zn", "Zn", "Zn", "Zn", "O", "O", "O", "Zn", "O", "O", "O", "Zn", "Zn", "Y", "O", "O", "O", "Y", "Y", "O", "O", "Y", "O", "O", "Y", "Y", "Ge", "Ge", "O", "Y", "Y", "Y", "Ge", "Y", "Y", "Ge", "Ge", "Y", "Y", "Y", "Ge", "Y", "Y", "Ge", "Ge", "Y", "Y", "Y", "Ge", "Y", "Y", "Ge", "Ge"], "cartesian_positions_angstrom": [[-5.168, 1.148, -15.801], [-0.211, 1.04, -15.497], [-4.106, -1.49, -15.548], [-3.579, 4.895, -15.131], [-1.883, 2.654, -14.166], [-5.879, 1.541, -13.902], [-2.006, -0.289, -13.728], [-2.668, 6.173, -13.601], [-5.189, -3.252, -13.284], [-4.737, 4.312, -13.302], [-7.004, 0.054, -12.812], [-4.452, 2.292, -12.503], [-5.4, -1.314, -12.617], [-3.667, 5.499, -11.66], [-2.627, -0.838, -11.628], [-1.44, 2.408, -11.648], [-5.562, 0.926, -11.203], [-1.691, 6.011, -10.851], [-4.251, -3.076, -10.912], [-4.606, -0.927, -10.576], [-1.594, 0.2, -10.235], [-6.064, -3.978, -10.179], [-6.936, 1.921, -10.121], [-1.346, 4.237, -9.988], [-3.155, 2.319, -9.872], [-5.17, 3.786, -9.852], [-1.652, -0.846, -8.423], [-4.832, -0.936, -8.309], [-6.515, 1.799, -8.12], [-6.404, -3.732, -8.159], [-1.596, 4.642, -8.109], [-3.24, 1.902, -7.976], [-4.858, 4.65, -8.085], [-3.223, 5.675, -7.645], [-0.027, -0.012, -7.538], [-6.429, -0.046, -7.503], [-3.229, -0.022, -7.532], [-4.824, -2.765, -7.501], [-1.536, 2.768, -7.434], [-4.925, 2.764, -7.394], [-4.846, -2.792, -5.539], [-6.467, -0.015, -5.539], [-3.239, -0.015, -5.572], [-4.874, 2.803, -5.458], [-0.018, -0.002, -5.569], [-1.603, 2.8, -5.488], [-3.228, 5.636, -5.633], [-6.45, -3.749, -4.895], [-1.637, 4.69, -4.914], [-4.853, -0.933, -4.888], [-6.51, 1.855, -4.896], [-1.623, -0.943, -4.903], [-3.233, 1.854, -4.901], [-4.826, 4.702, -4.914], [-6.478, -3.74, -2.929], [-1.619, 4.675, -2.929], [-4.858, -0.935, -2.929], [-6.478, 1.87, -2.929], [-1.619, -0.935, -2.929], [-3.239, 1.87, -2.929], [-4.858, 4.675, -2.929], [-4.858, -2.805, -2.296], [-6.478, 0.0, -2.296], [-3.239, 0.0, -2.296], [-4.858, 2.805, -2.296], [0.0, 0.0, -2.296], [-1.619, 2.805, -2.296], [-3.239, 5.61, -2.296], [-4.858, -2.805, -0.316], [-6.478, 0.0, -0.316], [-3.239, 0.0, -0.316], [-4.858, 2.805, -0.316], [0.0, 0.0, -0.316], [-1.619, 2.805, -0.316], [-3.239, 5.61, -0.316], [-6.478, -3.74, 0.316], [-1.619, 4.675, 0.316], [-4.858, -0.935, 0.316], [-6.478, 1.87, 0.316], [-1.619, -0.935, 0.316], [-3.239, 1.87, 0.316], [-4.858, 4.675, 0.316], [-6.478, -3.74, 2.296], [-1.619, 4.675, 2.296], [-4.858, -0.935, 2.296], [-6.478, 1.87, 2.296], [-1.619, -0.935, 2.296], [-3.239, 1.87, 2.296], [-4.858, 4.675, 2.296], [-4.858, -2.805, 2.929], [-6.478, 0.0, 2.929], [-3.239, 0.0, 2.929], [-4.858, 2.805, 2.929], [0.0, 0.0, 2.929], [-1.619, 2.805, 2.929], [-3.239, 5.61, 2.929], [-5.053, -2.79, 4.867], [-6.418, 0.09, 4.909], [-3.288, 0.035, 5.0], [-4.891, 2.889, 4.932], [-0.068, 0.013, 4.967], [-1.704, 2.786, 4.905], [-3.2, 5.571, 4.866], [-6.58, -3.708, 5.702], [-1.603, 4.659, 5.62], [-4.901, -0.968, 5.619], [-6.482, 1.963, 5.582], [-1.69, -0.987, 5.287], [-3.328, 1.926, 5.64], [-4.923, 4.759, 5.532], [-6.925, 0.049, 7.522], [-3.773, -2.572, 7.546], [-1.53, 3.027, 7.741], [-6.579, -5.148, 7.864], [-4.919, -0.828, 7.798], [-3.307, 2.059, 7.702], [-6.584, 2.039, 7.65], [-3.313, 0.234, 8.444], [-1.281, 4.59, 9.096], [-1.46, -0.622, 8.854], [-4.705, 4.898, 9.069], [-4.943, 2.828, 8.63], [-2.872, 5.706, 9.219], [-5.777, -1.23, 9.998], [-3.888, -0.101, 10.374], [-5.01, 2.578, 10.587], [-3.087, 5.866, 11.216], [-1.818, -0.315, 11.123], [-5.086, 4.644, 11.228], [-5.508, -3.002, 11.12], [-6.366, -0.384, 12.004], [-4.591, 1.143, 12.129], [-2.417, 1.392, 12.48], [-1.886, 8.037, 12.748], [-1.8, 5.814, 13.019], [-6.013, -2.328, 13.156], [-6.724, 2.887, 13.601], [-3.33, -1.554, 13.672], [-1.374, 3.969, 14.184], [-1.628, 0.68, 14.332], [-4.882, 4.327, 14.892], [-4.21, -0.954, 16.479], [-2.986, 6.486, 16.468], [-1.438, 3.954, 16.346], [-6.752, 1.894, 16.594], [-5.667, -3.501, 16.655], [-3.772, 1.97, 16.486], [-4.544, 4.469, 18.106], [-1.488, 0.708, 18.048], [-1.8, 6.093, 19.782], [-6.938, 3.107, 19.555], [-4.694, 1.172, 19.718], [-5.907, -2.263, 19.576], [-3.108, -1.307, 19.695], [-2.35, 3.191, 19.755], [-1.19, 0.674, 21.42], [-4.846, 4.492, 21.311], [-4.326, -0.817, 22.738], [-3.038, 6.544, 22.87], [-1.488, 3.931, 22.873], [-6.555, 1.776, 23.411], [-5.586, -3.623, 23.034], [-3.682, 2.004, 22.444]]}}], "notes_on_the_results": {"notes": ["in cell 1 one or more of the contact's atoms have at least four O neighbours, as in their oxide, which the mixed layer's thickness can miss; the barrier is that of this reacted interface", "in cell 1 the two interfaces together hold much more O than the semiconductor's formula gives, as the search could add and remove atoms; a real contact with less O to draw on could have another barrier", "at electron barriers under 0.37 eV the Fermi level is inside r²SCAN's own conduction band, whose electrons may hold the barrier up", "in its cell the two crystals have mixed, so the interface isn't abrupt: the barrier there is that of the mixed layer found, and not of the contact's own crystal and face, and the interface energy includes the heat of that reaction, as far as this thin cell and short search let it go", "the search could add or remove atoms at the chemical potentials given, as if from a reservoir, and the interface energy includes what that gained; had the two crystals been their only source, with pure elements left over, the same cells would give −1.83 J/m², or less if those elements reacted in turn"]}, "run_times": ["structure search with the learned potential PET-MAD (163 atoms): 674 s on 16 vCPUs (AMD EPYC).", "r²SCAN relaxation in our DFT code (163 atoms): 502 s on 16 vCPUs (AMD EPYC).", "r²SCAN single point in our DFT code (163 atoms): 676 s on 16 vCPUs (AMD EPYC)."]}